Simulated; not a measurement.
{"material": "amorphous Si₆₁B₃₉ at 2.450 g/cm³", "nominal_atomic_percent": {"B": 39.0, "Si": 61.0}, "how_its_cells_were_made": "Learned potentials (NEPs) cooled 6 melts of about 100 atoms (starting temperature 2400 to 2600 K) at 5.2 to 5.8 K/ps, at the stated density. Of several coolings of each, the amorphous one of lowest energy was annealed by the learned potential PET-MAD. The amorphous ones were 6 from NEP89. VASP, in r²SCAN+rVV10 without spin, then relaxed each glass's atoms at 0 K. Springs hindered gas molecules from forming while it was hot. The density is an input. So fast a quench leaves far more dangling bonds than a real film has, and the composition may really crystallise or unmix.", "cell": "Number 2 of 6. One cell's values scatter about the glass's.", "atoms_in_the_cell": {"B": 40, "Si": 62}, "structure": {"method": "A learned potential's quench, last relaxed in r²SCAN+rVV10 by our DFT code.", "cubic_cell_side_angstrom": 11.379, "positions_angstrom": {"B": [[6.12, 1.96, 7.74], [6.27, 0.3, 8.36], [8.22, 4.12, 4.47], [6.22, 7.0, 3.98], [7.68, 1.29, 8.45], [6.51, 3.11, 10.49], [7.92, 1.97, 10.18], [5.39, 3.1, 8.98], [10.66, 0.16, 7.41], [9.21, 0.48, 3.93], [10.86, 10.36, 2.01], [8.07, 7.45, 3.67], [6.25, 6.01, 5.56], [11.12, 3.21, 9.48], [8.64, 4.71, 2.85], [4.96, 2.18, 10.44], [6.48, 4.3, 5.14], [4.72, 1.45, 8.71], [8.28, 0.29, 2.43], [7.36, 0.33, 9.9], [10.57, 9.3, 3.42], [8.79, 8.99, 3.49], [8.6, 6.39, 2.31], [10.87, 11.02, 3.7], [7.82, 5.26, 5.79], [8.06, 9.9, 2.13], [9.62, 9.17, 1.95], [7.34, 5.36, 1.76], [9.29, 10.75, 1.26], [8.91, 5.88, 4.24], [7.95, 10.55, 3.8], [6.54, 1.54, 11.22], [6.98, 7.01, 2.29], [0.41, 6.95, 1.68], [5.37, 5.33, 4.2], [7.71, 6.97, 5.27], [5.73, 5.81, 2.59], [9.55, 10.2, 4.57], [0.25, 3.93, 4.14], [10.06, 0.53, 2.36]], "Si": [[0.6, 8.67, 9.29], [8.96, 10.7, 10.66], [6.07, 10.46, 4.7], [1.0, 0.93, 6.67], [9.83, 8.48, 10.29], [1.7, 2.85, 9.54], [2.19, 3.79, 3.62], [0.31, 6.41, 6.52], [8.55, 2.1, 5.02], [5.31, 6.17, 10.61], [0.54, 7.75, 3.46], [4.54, 0.87, 5.28], [6.14, 10.08, 7.06], [0.53, 3.17, 5.96], [2.8, 1.43, 3.66], [5.31, 0.11, 10.19], [8.8, 5.79, 9.84], [2.62, 4.28, 1.36], [10.88, 5.76, 4.54], [4.88, 8.54, 3.94], [7.96, 8.48, 6.77], [2.0, 4.85, 6.63], [7.38, 3.28, 8.65], [10.44, 3.83, 2.56], [9.19, 1.46, 7.17], [6.69, 3.86, 3.01], [1.89, 1.32, 1.41], [10.41, 3.44, 7.66], [6.24, 2.39, 5.77], [10.71, 0.18, 9.36], [7.1, 4.89, 11.23], [6.69, 8.74, 1.27], [4.19, 5.98, 1.24], [3.15, 2.54, 11.32], [9.93, 2.1, 10.65], [10.94, 1.97, 1.36], [3.01, 9.23, 0.51], [1.44, 10.8, 9.92], [2.31, 9.34, 5.99], [8.63, 4.9, 7.61], [4.82, 6.48, 6.9], [1.2, 10.59, 0.9], [2.51, 4.88, 8.83], [1.35, 11.24, 4.66], [0.37, 5.05, 1.1], [4.25, 9.4, 9.86], [4.16, 8.85, 7.47], [9.83, 9.91, 6.5], [2.72, 7.73, 4.39], [4.92, 0.51, 2.86], [8.01, 7.86, 8.99], [0.32, 8.64, 7.02], [6.75, 1.58, 1.89], [9.93, 7.42, 1.12], [1.42, 6.57, 9.93], [11.0, 5.06, 10.28], [6.22, 8.27, 10.42], [4.7, 9.74, 1.95], [2.65, 1.02, 8.41], [4.74, 5.01, 8.71], [3.44, 5.53, 4.86], [2.13, 7.1, 0.72]]}}, "density": {"method": "It's an input.", "g_per_cm3": 2.45}, "pressure": {"method": "The static pressure at that density, in r²SCAN+rVV10 by our DFT code.", "known_error": "It was within 1.5 GPa of VASP's in 19 films. It depends on the quench, and isn't a prediction of a deposited film's stress.", "gpa": 1.5}, "thermal_conductivity": {"method": "Calculated by the harmonic theory of Allen and Feldman, in r²SCAN+rVV10 without spin, by our plane-wave PAW DFT code. That relaxed the cell's atoms again at its volume, to 0.003 eV/Å, and found its force constants by perturbation theory, at 500 eV and the k-point (¼, ¼, ¼). They were interpolated to 4×4×4 wavevectors. The long-ranged forces of the Born charges are left out in this cell, where the filled and empty levels at that k-point, which may be a defect's, lie within 0.5 eV, and the levels there are smeared by 0.05 eV. A mode's diffusivity sums its couplings to the others by the heat flux, and we gave that sum's delta function a Gaussian's standard deviation of 1.4 meV, which is four spacings of the lower half of the modes. The modes have Bose–Einstein statistics, and the structure is frozen at every temperature. Anharmonicity, the long free paths of sound waves, any electrons' heat and a film's interfaces are left out.", "known_error": "It failed its check, and can read far too low. For 17 films of silicon nitride, silicon and carbon at room temperature, it gave a median 0.7 of the measured value, and 0.4 to 1.0 for eight in ten. It told them apart no better than one constant does. Hydrogenated silicon came out at a third of the measured value, and a bulk diamond-like carbon at under a tenth. Three carbon films read 0.8 to 1.5 at room temperature, and 0.4 to 0.9 at 100 K.", "cautions": ["Some of these results are doubtful; see the notes after them."], "at_300_k_w_per_m_k": 0.699, "along_x_y_and_z_at_300_k_w_per_m_k": [0.725, 0.669, 0.704], "by_temperature_w_per_m_k": {"100 K": 0.383, "150 K": 0.525, "200 K": 0.612, "250 K": 0.665, "300 K": 0.699, "400 K": 0.738, "500 K": 0.759, "600 K": 0.77}, "notes_on_the_results": {"cautions": ["In this cell, halving or doubling the Gaussian changes the value at 100 K by 13%."]}}, "run_times": ["r²SCAN+rVV10 relaxation, perturbation theory and Allen–Feldman sums in our DFT code (102 atoms): 572 s on 16 vCPUs (AMD EPYC)."]}